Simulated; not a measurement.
{"formula": "In2Nb3Cl9", "space_group": "C2/m", "property": "spin–orbit splittings at the band edges", "method": {"name": "r²SCAN with spin–orbit coupling", "program": "dft", "known_error": "In our tests on 11 semiconductors with no atom heavier than tellurium, r²SCAN's split-off energies were typically 5% under the measured ones (in Carrier and Wei, arXiv:cond-mat/0403409), while its gaps are usually too narrow, and its spin splittings have had only one test against measurement (Sakano et al., arXiv:1205.3005)."}, "notes": ["The bands, and so the gap, were made self-consistent with spin–orbit coupling, with no atom moved.", "The crystal has an inversion, which with time reversal keeps every level twofold, so no band's spins are split.", "Coordinates of k are in the reciprocal axes of the conventional cell."], "structure": {"cell": {"a": 11.294, "b": 15.105, "c": 9.608, "beta": 116.26}, "sites": [["In", "8j", 0.1059, 0.1488, 0.3429], ["Nb", "4i", 0.3959, 0, 0.1322], ["Nb", "8j", 0.1239, 0.4038, 0.1416], ["Cl", "4g", 0, 0.2718, 0], ["Cl", "4i", 0.2031, 0, 0.6658], ["Cl", "4i", 0.264, 0, 0.2973], ["Cl", "8j", 0.025, 0.3859, 0.3223], ["Cl", "8j", 0.2178, 0.2198, 0.6747], ["Cl", "8j", 0.2324, 0.1145, 0.988]], "relaxed_in": "r²SCAN", "starting_structure": "a calculated one from the Materials Cloud three-dimensional crystals database, as copied in the data set Massive Atomic Diversity"}, "values": {"r²SCAN_gap_without_the_coupling_eV": 1.07, "r²SCAN_gap_with_the_coupling_eV": 1.05, "valence_top_at": "Γ", "conduction_bottom_at": "near k = (0.5, 0, 0.25)", "valence_spin_splitting_meV": 0, "valence_spin_splitting_coefficient_α_eV_Å": 0, "conduction_spin_splitting_meV": 0, "conduction_spin_splitting_coefficient_α_eV_Å": 0}, "ground_state": {"method": "r²SCAN", "program": "dft", "energy_above_hull_meV_per_atom": 0, "magnetic_order": "none"}, "notes_on_the_results": {"notes": ["Without the coupling, neither edge is a threefold level that lies clear of the other bands, so no split-off energy is given.", "The remaining notes are on the crystal's structure and ground state.", "At its size, the gap in r²SCAN is typically 20 to 40% too narrow, by our tests, and can be under half the real one."]}, "run_times": {"this_property": ["r²SCAN+SOC single point with band energies (28 atoms, 18 k-points, with a search for the band edges over many further k-points): 38 s on 16 vCPUs (AMD EPYC)."]}}